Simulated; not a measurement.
{"formula": "CaPd2GeSi", "space_group": "P4/nmm", "property": "orbital make-up of the electronic states", "method": {"name": "r²SCAN, with Löwdin's projections of the states", "program": "our DFT code", "known_error": "In our tests on 61 crystals, our DFT code and VASP agreed within 0.05 eV on a centre and 1 point on a share nine times in ten, but another choice of orbitals often changes a share by 10 to 60% of itself, and typically moves a centre by 0.1 eV, or by 0.3 for an early metal's d and 0.7 for a metal's p."}, "notes": ["Our DFT code projects the states on free atoms' orbitals, made orthogonal by Löwdin's method, and our own script averages over energy, so counts and shares are approximate.", "A shell's centre is the mean energy of the middle 80% of its filled states, over all its element's atoms, and its marks are the means around their 10% and 90% points. Its count includes its share of the bonds, so a formally empty shell has one too.", "Energies are from the Fermi level, and states are counted down to −12 eV, or −17 for Ge 4s, Ge 4p and Si 3p. A shell may have gaps between its marks, so its centre is a mean and needn't be a level. Weight in a distant band can pull a mark far out, and the centre too.", "Densities of states are of both spins, and are converged to about 5%, except beside narrow peaks and in dips. Those at the Fermi level are averaged over about 0.1 eV, so beside a steep edge they take in its tail.", "The rest of the states lies in shells that aren't named, such as most elements' outer s, or in no orbital, as between the atoms. Most metals' empty p shells aren't projected on, so their neighbours' counts and shares take in part of that weight.", "The empty d shell of Ca is projected on for the shares, and not for the counts.", "The d shell of Ca is wide enough to take in part of the neighbours' states, so its weight at the Fermi level can be too high."], "values": {"filled_shells": {"Pd 4d": {"electrons_per_atom": 9.3, "centre_eV": -3.9, "lower_mark_eV": -5.5, "upper_mark_eV": -2.2}, "Ge 4s": {"electrons_per_atom": 1.5, "centre_eV": -8.59, "lower_mark_eV": -11.1, "upper_mark_eV": -2.0}, "Ge 4p": {"electrons_per_atom": 2.9, "centre_eV": -3.31, "lower_mark_eV": -7.2, "upper_mark_eV": -0.5}, "Si 3p": {"electrons_per_atom": 3.1, "centre_eV": -3.37, "lower_mark_eV": -5.6, "upper_mark_eV": -0.4}}, "states_at_the_fermi_level_per_eV_per_atom": 0.45, "mean_states_per_eV_per_atom_in_ranges_from_the_fermi_level": {"−1.5 to 0 eV": 0.45, "−0.3 to 0 eV": 0.48, "0 to 0.3 eV": 0.42, "0 to 1.5 eV": 0.38}, "shares_at_the_fermi_level_percent": {"Si 3p": 26, "Pd 4d": 25, "Ge 4p": 19, "Ca 3d": 16, "Ge 4s": 4, "the rest": 10}, "states_at_the_fermi_level_per_eV_per_atom_of_its_element": {"Ca 3d": 0.36, "Pd 4d": 0.28, "Ge 4s": 0.078, "Ge 4p": 0.43, "Si 3p": 0.58}}, "structure": {"origin_choice": 2, "cell": {"a": 4.214, "c": 10.194}, "sites": [["Ca", "2c", 0.25, 0.25, 0.2499], ["Pd", "2a", 0.75, 0.25, 0], ["Pd", "2c", 0.25, 0.25, 0.6434], ["Ge", "2b", 0.75, 0.25, 0.5], ["Si", "2c", 0.25, 0.25, 0.8777]], "relaxed_in": "r²SCAN", "starting_structure": "a calculated one from the Open Quantum Materials Database"}, "ground_state": {"method": "r²SCAN", "program": "our DFT code", "energy_above_hull_meV_per_atom": 35, "magnetic_order": "none"}, "repeats": [{"of": "the analysis of the shells", "report": ["Our own script projected VASP's r²SCAN states of our DFT code's structure on free atoms' orbitals, made orthogonal by Löwdin's method, so counts and shares are approximate.", "Filled states per atom, of the shells that this analysis covers, with their centre, and in brackets their mean energies around the 10% and the 90% mark: Pd 4d, 9.3 electrons at −3.89 eV (−5.55 to −2.18); Ge 4s, 1.5 electrons at −8.56 eV (−11.11 to −1.98); Ge 4p, 3.0 electrons at −3.34 eV (−7.22 to −0.52); Si 3p, 3.1 electrons at −3.39 eV (−5.61 to −0.43).", "Energies are from the Fermi level, and states are counted down to −12 eV, or −17 for Ge 4s, Ge 4p and Si 3p. A shell may have gaps between its marks, and a little weight in a distant band can pull either one far out."]}, {"of": "the analysis of the Fermi level", "report": ["Our own script projected VASP's r²SCAN states of our DFT code's structure on free atoms' orbitals, made orthogonal by Löwdin's method, so counts and shares are approximate.", "States at the Fermi level, per eV and per atom of each element: Ca 3d 0.344, Pd 4d 0.268, Ge 4s 0.077, Ge 4p 0.411 and Si 3p 0.562. So the states there are 16% Ca 3d, 25% Pd 4d, 4% Ge 4s, 19% Ge 4p, 26% Si 3p and 11% in other orbitals. The d shell of Ca is wide enough to take in part of its neighbours' states, so its share can be too high.", "All the states, of both spins, per eV and atom: 0.431 at the Fermi level. Below it they average 0.479 over 0.3 eV and 0.448 over 1.5 eV, and above it 0.418 and 0.378.", "Within 1.5 eV of the Fermi level, and averaged over about 0.1 eV, that density is highest (0.59) at −0.55 eV. It is lowest (0.28) at the upper end of that range."]}], "notes_on_the_results": {"notes": ["Within 1.5 eV of the Fermi level the density of states, per eV and atom and averaged over about 0.1 eV, is highest (0.59) at −0.55 eV. Within 1.5 eV of the Fermi level it is lowest (0.28) at the upper end of that range.", "The remaining notes are on the crystal's structure and ground state.", "The crystal lies 35 meV per atom above another structure of this formula, one built by analogy with a form of CePd₂GeSi, in space group I4mm."]}, "run_times": {"this_property": ["Our DFT code, r²SCAN single point with density of states, 2 runs (10 atoms, 324 k-points, 1,792-point k-mesh for the density of states): 15 to 16 s each on 16 vCPUs (AMD EPYC).", "Of these, the runs added for the analysis of the shells (methods run: r²SCAN) used 4.3 vCPU-minutes.", "Of these, the runs added for the analysis of the Fermi level (methods run: r²SCAN) used 4.0 vCPU-minutes.", "A calculation may also rest on runs that weren't added for it."]}}